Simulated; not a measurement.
{"formula": "KF·4H2O", "space_group": "P2_1/c", "property": "large polarons", "method": {"name": "r²SCAN+rVV10, by Fröhlich's model and Feynman's solution of it, from the band masses, the Born charges and the vibrations at Γ, with the response to a field in r²SCAN", "program": "dft", "known_error": "In our tests on six simple semiconductors and halides, the electrons' coupling lay within 20% of the value that follows from measurements in five (listed by Devreese, arXiv:cond-mat/0004497) and was half of it in CuCl (whose measured phonon we took from memory), and holes, edges of d or f bands and compounds of Pb, Bi or Po weren't tested."}, "notes": ["Masses are in electron masses, at the polar phonons' energy from each band edge, and α is the Fröhlich coupling. The model leaves out short-range forces, which can trap a carrier whatever its α.", "Here k is in the reciprocal vectors of the cell that is given.", "The remaining notes are on the crystal's structure and ground state.", "The gap in r²SCAN+rVV10 is typically 20 to 30% too narrow, by our tests."], "caution": "Some of these results are doubtful; see the notes after them.", "structure": {"cell": {"a": 6.69, "b": 13.091, "c": 6.545, "beta": 90.5}, "sites": [["K", "4e", 0.1644, 0.1307, 0.5002], ["O", "4e", 0.0458, 0.1745, 0.108], ["O", "4e", 0.2143, 0.5691, 0.8885], ["O", "4e", 0.3016, 0.062, 0.8725], ["O", "4e", 0.4631, 0.6856, 0.1373], ["H", "4e", 0.0907, 0.6614, 0.4375], ["H", "4e", 0.1299, 0.1304, 0.0231], ["H", "4e", 0.2524, 0.5887, 0.7508], ["H", "4e", 0.3079, 0.6063, 0.9774], ["H", "4e", 0.304, 0.5097, 0.4141], ["H", "4e", 0.4334, 0.088, 0.9122], ["H", "4e", 0.4088, 0.7469, 0.6048], ["H", "4e", 0.4182, 0.6693, 0.2753], ["F", "4e", 0.337, 0.6314, 0.5098]], "relaxed_in": "r²SCAN+rVV10", "starting_structure": "a measured one from the Crystallography Open Database"}, "values": {"electron_frohlich_coupling": 4.49, "electron_polaron_binding_meV": 204, "electron_polaron_mass_m_e": 1.8, "hole_frohlich_coupling": null, "hole_polaron_binding_meV": null, "hole_polaron_mass_m_e": null, "mean_longitudinal_polar_phonon_meV": 43}, "ground_state": {"method": "r²SCAN+rVV10", "program": "dft", "energy_above_hull_meV_per_atom": 0, "magnetic_order": "none"}, "notes_on_the_results": {"notes": ["ε∞ is 1.90 and ε₀ is 4.21, and 1/ε∞ − 1/ε₀, as a mean over directions, is 0.290. The longitudinal polar modes that screen most lie between 11 and 109 meV. One mean stands for them only roughly.", "Electrons, at Γ: the conductivity mass is 0.57, and α uses ⟨√m⟩² = 0.57. Summed over the polar modes, α is 4.49, and with a mean phonon of 43 meV the length √(ħ/2mω) is 12.5 Å. The polaron is bound by 204 meV, and its mass is 1.8.", "Holes, at a point near k = (0.25, 0, −0.5): by our interpolation, one of their bands is flat, or curves the other way, in some direction, so no mass is given, and the model isn't applied.", "Each band within 0.12 eV of an edge is calculated out to 0.4 Å⁻¹ from it, and interpolated smoothly between the calculated directions. The conductivity mass is from the carriers' mean squared speed in those bands, by Boltzmann's weights. Their kT is set to two fifths of the phonons' energy, so that a parabolic band's current would be carried at that energy.", "For the coupling and the range of masses, a band is taken as a parabola in each direction, which understates α and the polaron's mass where it flattens further out. Where it doesn't reach the phonons' energy, the parabola is fitted where it comes nearest to that, and is rough. In the coupling, a split-off band counts by its Boltzmann factor at 300 K, or is left out if it's over 0.04 eV away and flat in some direction. A polaron's mass is the conductivity mass times the factor that Feynman's whole solution gives for the ellipsoid that best fits its band.", "The lowest vibration at Γ, at 36 cm⁻¹, is too near zero to tell whether the crystal would distort."]}, "run_times": {"this_property": ["r²SCAN+rVV10 finite-difference Γ-point phonons with their ground state (56 atoms, 16 k-points): 10 min on 16 vCPUs (Intel Xeon).", "r²SCAN DFPT permittivity and Born charges with their ground state (56 atoms, 16 k-points, further k-points of its own for the field's response): 28 s on 16 vCPUs (Intel Xeon).", "r²SCAN+rVV10 single point with band energies, 2 runs (56 atoms, 16 k-points): 39 s (bands at 105 k-points) and 39 s (bands at 196 k-points) on 16 vCPUs (Intel Xeon).", "r²SCAN+rVV10 single point with band energies (56 atoms, 16 k-points, bands at 197 k-points): 96 s on 16 vCPUs (Intel Xeon).", "Together these used 3.6 vCPU-hours."]}}